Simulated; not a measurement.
{"formula": "HfCo6Al5", "space_group": "Cmmm", "property": "orbital make-up of the electronic states", "method": {"name": "r²SCAN, with Löwdin's projections of the states", "program": "our DFT code", "known_error": "In our tests on 61 crystals, our DFT code and VASP agreed within 0.05 eV on a centre and 1 point on a share nine times in ten, but another choice of orbitals often changes a share by 10 to 60% of itself, and typically moves a centre by 0.1 eV, or by 0.3 for an early metal's d and 0.7 for a metal's p."}, "notes": ["Our DFT code projects the states on free atoms' orbitals, made orthogonal by Löwdin's method, and our own script averages over energy, so counts and shares are approximate.", "A shell's centre is the mean energy of the middle 80% of its filled states, over all its element's atoms, and its marks are the means around their 10% and 90% points. Its count includes its share of the bonds, so a formally empty shell has one too.", "Energies are from the Fermi level, and states are counted down to −12 eV, or −17 for Hf 5d and Al 3p. A shell may have gaps between its marks, so its centre is a mean and needn't be a level. Weight in a distant band can pull a mark far out, and the centre too.", "Densities of states are of both spins, and are converged to about 5%, except beside narrow peaks and in dips. Those at the Fermi level are averaged over about 0.1 eV, so beside a steep edge they take in its tail.", "The rest of the states lies in shells that aren't named, such as most elements' outer s, or in no orbital, as between the atoms. Most metals' empty p shells aren't projected on, so their neighbours' counts and shares take in part of that weight.", "These states are calculated without spin–orbit coupling, which would split Hf 5d.", "The remaining notes are on the crystal's structure and ground state.", "r²SCAN puts the magnetic metals Cr, Fe and Co too low in energy beside many of their compounds, so one that has been made can seem unstable, most of all where that element is among its competing phases.", "r²SCAN can give a metal moments that are too large, or that the real one lacks, and can choose the wrong order."], "structure": {"cell": {"a": 4.129, "b": 12.391, "c": 5.717}, "sites": [["Hf", "2a", 0, 0, 0], ["Co", "4l", 0, 0.5, 0.261], ["Co", "8n", 0, 0.1695, 0.2569], ["Al", "2d", 0, 0, 0.5], ["Al", "4i", 0, 0.3303, 0], ["Al", "4j", 0, 0.3343, 0.5]], "relaxed_in": "r²SCAN", "starting_structure": "a calculated one from the Alexandria database"}, "values": {"filled_shells": {"Hf 5d": {"electrons_per_atom": 3.3, "centre_eV": -3.17, "lower_mark_eV": -6.0, "upper_mark_eV": -1.3}, "Co 3d": {"electrons_per_atom": 8.0, "centre_eV": -2.03, "lower_mark_eV": -3.8, "upper_mark_eV": -0.9}, "Al 3p": {"electrons_per_atom": 2.4, "centre_eV": -4.1, "lower_mark_eV": -7.8, "upper_mark_eV": -1.4}}, "states_at_the_fermi_level_per_eV_per_atom": 0.24, "mean_states_per_eV_per_atom_in_ranges_from_the_fermi_level": {"−1.5 to 0 eV": 1.05, "−0.3 to 0 eV": 0.25, "0 to 0.3 eV": 0.27, "0 to 1.5 eV": 0.45}, "shares_at_the_fermi_level_percent": {"Co 3d": 58, "Al 3p": 21, "Hf 5d": 7, "the rest": 14}, "states_at_the_fermi_level_per_eV_per_atom_of_its_element": {"Hf 5d": 0.2, "Co 3d": 0.29, "Al 3p": 0.12}}, "ground_state": {"method": "r²SCAN", "program": "our DFT code", "energy_above_hull_meV_per_atom": 42, "magnetic_order": "antiferromagnetic"}, "notes_on_the_results": {"notes": ["Within 1.5 eV of the Fermi level the density of states, per eV and atom and averaged over about 0.1 eV, is highest (2.33) at −1.35 eV. It stays above half of that from −2.63 to −0.88 eV, which reaches beyond those 1.5 eV. Within 1.5 eV of the Fermi level it is lowest (0.24) at the Fermi level."]}, "run_times": {"this_property": ["Our DFT code, r²SCAN single point with density of states (12 atoms, 486 k-points, 3,468-point k-mesh for the density of states, spin-polarised): 3.1 min on 16 vCPUs (AMD EPYC)."]}}